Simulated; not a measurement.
{"formula": "HoY4N5", "space_group": "I4/mmm", "property": "refractive index and optical absorption", "method": {"name": "r²SCAN by independent particles, moved to HSE06's gap, without excitons, local fields, phonons or spin–orbit coupling", "program": "our DFT code", "known_error": "We have no test with 4f electrons held in the core, and in our tests on 54 other crystals with direct gaps over 1.2 eV, it missed the refractive index measured below the gap by 3% on average."}, "notes": ["The 4f electrons of Ho are held in the core, so every transition from or to them is missing, and the real crystal can absorb light below these onsets.", "The onsets share the error of HSE06's gap. In our tests on six semiconductors with 4f electrons in the core, HSE06's gap was narrower than the measured one, mostly an edge of absorption, by 0.35 eV on average and by up to 0.6.", "Coordinates of k are in the reciprocal axes of the conventional cell.", "The remaining notes are on the crystal's structure and ground state.", "Ho is calculated as trivalent, with its 4f electrons held in the core, so their moment and levels are left out. Its PAW file is pslibrary's, regenerated with an added f projector that was set by agreement with VASP."], "structure": {"cell": {"a": 3.456, "c": 24.436}, "sites": [["Ho", "2a", 0, 0, 0], ["Y", "4e", 0, 0, 0.1999], ["Y", "4e", 0, 0, 0.4004], ["N", "2b", 0, 0, 0.5], ["N", "4e", 0, 0, 0.0994], ["N", "4e", 0, 0, 0.3001]], "relaxed_in": "r²SCAN", "starting_structure": "a calculated one from the Alexandria database"}, "values": {"refractive_index_at_long_wavelengths": 2.92, "electronic_permittivity": 8.5, "refractive_index_at_589_nm": 3.01, "refractive_index_at_589_nm_by_polarisation": {"across c": 3.01, "along c": 3.02}, "birefringence_at_long_wavelengths": 0.001, "birefringence_at_589_nm": 0.002, "abbe_number": null, "onset_of_direct_absorption_at_1_per_μm_eV": 1.44, "onset_above_band_gap_eV": 0.39, "onset_of_direct_absorption_at_10_per_μm_eV": 1.59, "direct_absorption_at_589_nm_per_μm": 19, "efficiency_of_an_ideal_solar_cell_0.5_μm_thick_by_direct_absorption_percent": 22.0}, "ground_state": {"method": "r²SCAN", "program": "our DFT code", "energy_above_hull_meV_per_atom": 1, "magnetic_order_without_4f_moments": "none"}, "notes_on_the_results": {"notes": ["Every transition is moved up by 0.51 eV, which makes the least direct gap 1.17 eV, as in HSE06. The band gap in HSE06 is 1.06 eV, and without phonons nothing is absorbed between the two.", "The transition across r²SCAN's least direct gap, at a point near k = (0, 0, 0.5), is forbidden or nearly so: its Kane energy 2|p|²/m is under 0.01 eV. The first transition at that point whose mean Kane energy is 1 eV or more lies 0.36 eV higher.", "Up to 8 eV, the mean ε₂, smoothed by 0.1 eV, has a peak of 5.3 at 2.0 eV.", "Light of 589 nm lies above the direct gap, so the index there is the real part of a complex one, which we haven't tested and which can change fast with the wavelength. The mean index doesn't rise from 656 nm to 486, where it is 3.18 and 2.79, so it has no Abbe number.", "Sunlight (AM1.5G) offers 45.4 mA/cm² above the band gap of 1.06 eV, of which a film 500 nm thick on a mirror, with no reflection at its front, absorbs 31.6 by direct transitions. With only the radiative loss of a perfect absorber with that gap, a film's efficiency would be 22.0%.", "The remaining notes are on the crystal's structure and ground state.", "At its size, the gap in r²SCAN is typically 20 to 40% too narrow, by our tests, and can be under half the real one."]}, "run_times": {"this_property": ["Our DFT code, HSE06 single point with band energies (10 atoms, 144 k-points, bands at 2 k-points): 34 min on 16 vCPUs (Intel Xeon).", "Our DFT code, r²SCAN single point with independent-particle optics (10 atoms, 200 k-points, 97 bands, k·p interpolation between the k-points): 62 s on 4 vCPUs (Intel Xeon).", "Our DFT code, r²SCAN single point with independent-particle optics (10 atoms, 200 k-points, 1 k-point for the optics, 39 empty bands): 13 s on 4 vCPUs (Intel Xeon).", "Together these used 9.1 vCPU-hours."]}}